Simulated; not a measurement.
{"formula": "PbSb2Te4", "space_group": "R-3m", "property": "Seebeck coefficient against doping and temperature", "of": {"carriers": "holes"}, "method": {"name": "Boltzmann equation at a constant relaxation time, on HSE06's bands with spin–orbit coupling, as our own script fitted them to its levels and r²SCAN's", "program": "The DFT code and BoltzTraP2 26.3.1", "known_error": "In our tests on five undoped semimetals at 300 K, it had the wrong sign in two, and missed the measured coefficients by 8 to 79 μV/K, while it gave another, Fe₂VAl, a false gap of about 1 eV. In later tests with the DFT code on ScAs and WSi₂, whose bands overlap by over 1 eV, it had the right signs, and missed their small coefficients by up to 7 μV/K. In our tests on 16 doped crystals with gaps under 1 eV in r²SCAN, it missed 66 measured coefficients by 20 μV/K in the median, and nine in ten by under 70."}, "notes": ["BoltzTraP2 interpolated the bands from 275 k-points that symmetry leaves distinct, and misses further points near the edges by about 3 meV.", "The undoped values hang on the gap, and the coefficient above all on the assumption that electrons and holes have the same relaxation time. At 300 K they hold only for a perfect crystal, since a real one's defects can outnumber so few carriers.", "Each mass is that of one parabolic band with as many holes and the same conductivity or Seebeck coefficient. Those are of the holes alone, and count the undoped crystal's own among them.", "The values without an axis are for grains of all orientations side by side.", "While one sign of carrier conducts, the coefficient depends on how the relaxation time changes with energy, and not on its length. The second set of values has scattering in proportion to the density of states, which in doped crystals missed measurements by more, nearly always falling short, and sometimes had the wrong sign.", "The highest power factor is sought among the dopings of 10¹⁷ to 10²¹ per cm³ that give the coefficient the carriers' own sign, and leave the Fermi level within 0.5 eV of the gap.", "Doping only moves the Fermi level in the static crystal's bands, which is crude at 10²¹ per cm³. Phonon drag and polarons are left out, and whether the crystal can be so doped or so heated isn't calculated.", "The remaining notes are on the crystal's structure and ground state.", "Without spin–orbit coupling, the gap in r²SCAN+rVV10 of a compound of Pb, Bi or Po can be far wider than the real one, as it is in PbTe and Bi₂Te₃.", "With spin–orbit coupling a gap in r²SCAN+rVV10 is usually too narrow, so it needn't be nearer the real one than the gap without."], "caution": "Some of these results are doubtful; see the notes after them.", "structure": {"cell": {"a": 4.363, "c": 42.3}, "sites": [["Pb", "3a", 0, 0, 0], ["Sb", "6c", 0, 0, 0.4265], ["Te", "6c", 0, 0, 0.132], ["Te", "6c", 0, 0, 0.2862]], "relaxed_in": "r²SCAN+rVV10", "starting_structure": "a calculated one from the Materials Project"}, "values": {"net_doping_per_cm3": [1e+18, 1e+19, 1e+20, 1e+21], "seebeck_coefficient_microvolt_per_K": {"300 K": [222, 141, 108, 29], "600 K": [85, 271, 171, 60], "900 K": [19, 163, 220, 97]}, "seebeck_coefficient_with_scattering_by_density_of_states_microvolt_per_K": {"300 K": [115, 0, 15, -11], "600 K": [-24, 58, 11, -9], "900 K": [-54, -21, 25, 0]}, "seebeck_coefficient_by_axis_microvolt_per_K": {"a": {"300 K": [220, 138, 103, 23], "600 K": [67, 260, 162, 50], "900 K": [-1, 139, 208, 85]}, "c": {"300 K": [241, 178, 148, 49], "600 K": [319, 361, 223, 89], "900 K": [219, 335, 280, 130]}}, "conductivity_over_relaxation_time_1e18_per_ohm_m_s": {"300 K": [0.26, 1.7, 11, 59], "600 K": [0.49, 1.4, 10, 57], "900 K": [1.7, 1.8, 8.5, 53]}, "conductivity_over_relaxation_time_by_axis_1e18_per_ohm_m_s": {"a": {"300 K": [0.37, 2.3, 15, 67], "600 K": [0.69, 1.8, 13, 64], "900 K": [2.3, 2.4, 11, 59]}, "c": {"300 K": [0.054, 0.38, 4.1, 43], "600 K": [0.11, 0.44, 4.4, 42], "900 K": [0.46, 0.67, 4.4, 41]}}, "undoped_seebeck_coefficient_microvolt_per_K": {"300 K": -41, "600 K": -13, "900 K": 0}, "undoped_seebeck_coefficient_with_scattering_by_density_of_states_microvolt_per_K": {"300 K": -39, "600 K": -58, "900 K": -57}, "undoped_seebeck_coefficient_by_axis_microvolt_per_K": {"a": {"300 K": -48, "600 K": -29, "900 K": -19}, "c": {"300 K": 87, "600 K": 239, "900 K": 197}}, "undoped_conductivity_over_relaxation_time_1e18_per_ohm_m_s": {"300 K": 0.046, "600 K": 0.49, "900 K": 1.7}, "undoped_conductivity_over_relaxation_time_by_axis_1e18_per_ohm_m_s": {"a": {"300 K": 0.066, "600 K": 0.7, "900 K": 2.3}, "c": {"300 K": 0.0071, "600 K": 0.09, "900 K": 0.44}}, "undoped_carriers_of_each_sign_per_cm3": {"300 K": 6.9e+16, "600 K": 1.4e+18, "900 K": 7e+18}, "fermi_level_below_the_valence_band_top_eV": {"300 K": [0.01, 0.1, 0.22, 0.44], "600 K": [-0.06, 0.03, 0.18, 0.42], "900 K": [-0.09, -0.04, 0.13, 0.4]}, "conductivity_mass_in_electron_masses": {"300 K": [0.11, 0.17, 0.25, 0.47], "600 K": [0.2, 0.22, 0.28, 0.5], "900 K": [0.29, 0.29, 0.33, 0.53]}, "seebeck_mass_in_electron_masses": {"300 K": [0.12, 0.26, 0.85, 0.97], "600 K": [0.4, 0.49, 0.8, 1.0], "900 K": [0.7, 0.72, 0.86, 1.2]}, "highest_power_factor_over_relaxation_time_1e10_W_per_m_K2_s": {"300 K": 13, "600 K": 32, "900 K": 53}, "doping_at_that_power_factor_per_cm3": {"300 K": 1e+20, "600 K": 2e+20, "900 K": 4e+20}, "seebeck_coefficient_at_that_power_factor_microvolt_per_K": {"300 K": 105, "600 K": 138, "900 K": 143}, "gap_of_these_bands_eV": 0.12}, "ground_state": {"method": "r²SCAN+rVV10", "program": "dft", "energy_above_hull_meV_per_atom": 7, "magnetic_order": "none"}, "notes_on_the_results": {"notes": ["The bands are r²SCAN's, corrected by a fit to HSE06's own levels at 53 k-points. Near the edges the fit misses a point that is left out of it by about 11 meV, on average.", "The bands have a gap of 0.12 eV, against next to no gap or overlap in r²SCAN with spin–orbit coupling. A narrow gap or an overlap can change much with the method, and these results with it. HSE06 was made self-consistent on a thin k-mesh, which can widen a narrow gap by about 0.05 eV.", "Within 0.3 eV of their top, the valence bands have maxima at the zone-boundary point k = (0, 0, 1.5) (one valley). Here k is in the reciprocal axes of the conventional cell. Valleys with a barrier of under 15 meV between them count as one.", "The undoped crystal's own electrons and holes change the coefficient by 10 μV/K or more up to 10¹⁹ per cm³ at 600 K and up to 10¹⁹ at 900 K, and the second set's often at heavier doping and lower temperature too. Those values hang on the gap, and on giving electrons and holes the same relaxation time."]}, "run_times": {"this_property": ["r²SCAN single point, 2 runs (7 atoms): 6 s (49 k-points) and 10 s (196 k-points) on 4 vCPUs (AMD EPYC).", "r²SCAN single point with band energies, 2 runs (7 atoms, 98 k-points): 12 s (bands at 43 k-points) and 20 s (bands at 89 k-points) on 4 vCPUs (AMD EPYC).", "r²SCAN+SOC single point with band energies, 6 runs (7 atoms, 100 k-points): from 8 s (bands at 6 k-points) to 32 s (bands at 132 k-points) on 16 vCPUs (AMD EPYC), summing to 1.7 min.", "r²SCAN+SOC single point with band energies, 2 runs (7 atoms, 100 k-points, bands at 4 k-points): 15 to 17 s each on 4 vCPUs (AMD EPYC).", "Gaussian-process model of a hybrid's correction to the bands, 4 runs: 1 s each on 4 vCPUs (AMD EPYC), summing to 4 s.", "HSE06+SOC single point with band energies, 3 runs (7 atoms, 16 k-points, light settings): from 2.0 min (bands at 15 k-points) to 2.2 min (bands at 19 k-points) on 16 vCPUs (AMD EPYC), summing to 6.3 min.", "BoltzTraP2, band interpolation and Boltzmann transport (7 atoms, 7 bands, 275 irreducible k-points): 8 s on 4 vCPUs (AMD EPYC).", "BoltzTraP2, band interpolation and search for valleys (7 atoms, 7 bands, 275 irreducible k-points): 6 s on 4 vCPUs (AMD EPYC).", "Together these used 2.3 vCPU-hours."]}}